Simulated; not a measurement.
{"formula": "YFeF5", "space_group": "C2/c", "property": "dielectric response", "method": {"name": "r²SCAN+U (U = 2.5 eV on Fe) finite displacements for the vibrations and the Born charges, by forces and Berry phases, and HSE06 perturbation theory for the electronic permittivity, at 0 K, in its magnetic order", "program": "dft", "known_error": "In our tests of this method on magnetic insulators in which HSE06 gave a value, most of them with a U, the electronic permittivity was typically 5% from the measured one (12 crystals, whose mean errors reached 10%), and the static one typically 7% (15, many measured at room temperature, whose mean errors reached 21%)."}, "notes": ["Perturbation theory here doesn't take r²SCAN with spin, so the electronic permittivity is HSE06's, on the same structure.", "The indices and the reflectance, at normal incidence, hold well below the gap and above the vibrations, and the polarisability is by Clausius and Mossotti's relation. A single permittivity is a mean over directions, and the single index and the reflectance follow from the mean electronic permittivity. The principal indices are listed lowest first, and the birefringence is their spread.", "Tensors have x along a and y in the plane of a and b, and a Born tensor is that of the atom at its site's listed position, with a row for each direction of the field. An element's sites are numbered in the structure's order.", "The listed frequencies are harmonic, at Γ and transverse, with each degenerate set given once. Stability away from Γ wasn't calculated.", "The remaining notes are on the crystal's structure and ground state.", "In our tests on five chlorides and bromides, the gap in r²SCAN with a U was up to 1.5 eV too narrow. We have tested no fluoride, whose gap may be several eV too narrow.", "r²SCAN+U can choose the wrong magnetic order, or give one to a crystal that really has none."], "structure": {"cell": {"a": 9.003, "b": 6.804, "c": 7.532, "beta": 114.16}, "sites": [["Y", "4e", 0, 0.4492, 0.25], ["Fe", "4a", 0, 0, 0], ["F", "4e", 0, 0.1238, 0.25], ["F", "8f", 0.0094, 0.3179, 0.9645], ["F", "8f", 0.2394, 0.0263, 0.6256]], "relaxed_in": "r²SCAN+U (U = 2.5 eV on Fe)", "starting_structure": "a calculated one from the Alexandria database"}, "values": {"static_permittivity": 7.33, "electronic_permittivity": 2.14, "ionic_permittivity": 5.19, "refractive_index": 1.46, "principal_refractive_indices": [1.457, 1.461, 1.47], "birefringence": 0.013, "reflectance_below_the_gap": 0.035, "electronic_polarisability_Å3_per_formula_unit": 6.91, "static_permittivity_tensor": [[6.15, 0, -0.92], [0, 7.86, 0], [-0.92, 0, 7.98]], "electronic_permittivity_tensor": [[2.15, 0, 0.01], [0, 2.12, 0], [0.01, 0, 2.14]], "born_charges_e": [{"site": "Y", "mean": 3.61, "tensor": [[3.73, 0, 0.01], [0, 3.43, 0], [0.03, 0, 3.68]]}, {"site": "Fe", "mean": 2.32, "tensor": [[2.5, -0.23, 0.27], [-0.24, 2.33, 0.31], [0.25, 0.24, 2.14]]}, {"site": "F1", "mean": -1.15, "tensor": [[-0.78, 0, 0.28], [0, -1.38, 0], [0.28, 0, -1.29]]}, {"site": "F2", "mean": -1.2, "tensor": [[-0.79, -0.12, 0.3], [-0.07, -1.49, 0.19], [0.29, 0.25, -1.32]]}, {"site": "F3", "mean": -1.2, "tensor": [[-1.94, -0.14, -0.58], [-0.1, -0.7, 0], [-0.58, -0.03, -0.95]]}], "infrared_active_frequencies_cm-1": [98, 101, 111, 132, 143, 158, 186, 193, 195, 206, 232, 234, 265, 294, 297, 340, 361, 424, 463, 481, 542], "permittivity_that_each_adds": [0.13, 0.19, 0.85, 0.96, 0.27, 0.13, 0.1, 0.02, 0.45, 0.2, 0.06, 0.29, 0.06, 0.01, 0.04, 0.45, 0.47, 0.0, 0.05, 0.45, 0.0], "other_optical_frequencies_cm-1": [39, 53, 82, 131, 153, 167, 179, 188, 225, 244, 268, 275, 363, 364, 399, 418, 540, 542], "highest_polar_longitudinal_frequency_cm-1": 630}, "ground_state": {"method": "r²SCAN+U", "program": "dft", "energy_above_hull_meV_per_atom": 62, "magnetic_order": "antiferromagnetic"}, "notes_on_the_results": {"notes": ["Of the 5.19 that the ions add to the mean permittivity, 0.96 comes from the vibration at 132 cm⁻¹ (kinetic energy 84% F), 0.85 from that at 111 cm⁻¹ (63% F and 30% Y) and 0.47 from that at 361 cm⁻¹ (77% F and 21% Y). The lowest vibration that adds 0.1 or more is at 98 cm⁻¹ (84% F), and adds 0.13. The polar vibrations' mean frequency, weighted by what each adds and taken over inverse squares, is 157 cm⁻¹.", "The lowest optical vibration's kinetic energy is 99% F, and the highest one's 100% F.", "The structure's symmetry forbids piezoelectricity.", "For comparison, the crystal was relaxed again and calculated wholly in PBEsol, with a U of 3.5 eV on Fe. Its volume there is 0.7% smaller. Its gap on the k-mesh is then 3.47 eV. That gives a mean electronic permittivity of 2.35 and a static one of 8.01, with the lowest vibration at 46 cm⁻¹. That relaxation, and any run in PBEsol with phonons or Berry phases, count in this record's times, but not in its values."]}, "run_times": {"this_property": ["r²SCAN+U finite-difference Γ-point phonons with their ground state (14 atoms, 48 k-points, spin-polarised): 9.9 min on 16 vCPUs (Intel Xeon).", "r²SCAN+U single point with Berry-phase polarisation, 22 runs (14 atoms, 48 k-points, spin-polarised): 36 s to 2.2 min each on 4 vCPUs (Intel Xeon), summing to 35 min.", "HSE06 single point (14 atoms, 16 k-points, spin-polarised): 2.2 min on 16 vCPUs (Intel Xeon).", "HSE06 DFPT permittivity and Born charges with their ground state (14 atoms, 16 k-points, further k-points of its own for the field's response, spin-polarised): 4.9 min on 16 vCPUs (Intel Xeon).", "PBEsol+U single point, 4 runs (14 atoms, spin-polarised): from 15 s (30 k-points, light settings) to 50 s (48 k-points) on 4 vCPUs (Intel Xeon), summing to 1.8 min.", "PBEsol+U single point (14 atoms, 192 k-points, spin-polarised): 19 s on 16 vCPUs (Intel Xeon).", "PBEsol+U search for the lowest filling of the orbitals, 2 runs (14 atoms, 16 k-points, spin-polarised, light settings): 28 to 44 s each on 4 vCPUs (Intel Xeon).", "PBEsol+U relaxation (14 atoms, 48 k-points, spin-polarised, 5 steps): 9 s on 16 vCPUs (AMD EPYC).", "PBEsol+U single point with band energies, 2 runs (14 atoms, 192 k-points, spin-polarised): 22 s (bands at 172 k-points) and 22 s (bands at 99 k-points) on 16 vCPUs (Intel Xeon).", "PBEsol+U DFPT Γ-point phonons, permittivity and Born charges with their ground state (14 atoms, 48 k-points, spin-polarised): 15 min on 16 vCPUs (Intel Xeon).", "Together these used 11 vCPU-hours."]}}